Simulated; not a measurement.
{"formula": "BaCa3Zn2", "space_group": "P4mm", "property": "surface energy and work function", "of": {"face": "(1 0 0)", "terminations": ["BaCaZn, with Ca2Zn at 1.90 Å beneath it as cut", "Ca2Zn, with BaCaZn at 1.90 Å beneath it as cut"]}, "method": {"name": "r²SCAN on a slab", "program": "dft", "known_error": "In our r²SCAN tests, work functions were 0.2 eV too low on average and up to 0.7 (37 faces of 16 crystals), and five elements' mean surface energies within 21% of measurement; compounds' are untested."}, "notes": ["The surface stress is rough: in our test on one face of a metal, it went from 0.8 to 1.9 N/m with the mesh and the thickness.", "The cut breaks 11.5 Ca–Zn (3.12 to 3.21 Å), 9.6 Ca–Ca (3.80 to 3.99 Å), 3.8 Ba–Ca (4.42 Å), 3.8 Ba–Zn (3.46 Å) and 1.9 Ba–Ba (3.80 Å) bonds per nm², for the two new faces together.", "The slab's two sides differ, so its energy and stress are their means, and any pair of numbers is in the order of the terminations.", "The slab is bare and stoichiometric. A learned potential (PET-OMat) chose its cut and starting positions, from which r²SCAN relaxed it, with its middle held. A reconstruction may have been missed, and no other thickness was tried."], "values": {"mean_surface_energy_J_per_m2": 0.7, "work_function_eV": [2.69, 3.01], "mean_tensile_surface_stress_averaged_over_directions_N_per_m": 0.2, "outer_atoms_move_out_from_slab_middle_A": [{"Ba": 0.11, "Ca": -0.06, "Zn": -0.28}, {"Ca": {"least": -0.22, "greatest": -0.1}, "Zn": -0.03}]}, "structure": {"cell": {"a": 3.804, "c": 13.717}, "sites": [["Ba", "1a", 0, 0, 0], ["Ca", "1a", 0, 0, 0.2744], ["Ca", "1b", 0.5, 0.5, 0.4896], ["Ca", "1b", 0.5, 0.5, 0.7446], ["Zn", "1a", 0, 0, 0.6174], ["Zn", "1b", 0.5, 0.5, 0.1588]], "relaxed_in": "r²SCAN", "starting_structure": "a calculated one from the Open Quantum Materials Database", "slab": {"atoms": 24, "thickness_A": 15.2, "surface_cell": {"a": 3.8, "b": 13.72, "gamma": 90.0}}}, "ground_state": {"method": "r²SCAN", "program": "dft", "energy_above_hull_meV_per_atom": 22, "magnetic_order": "none"}, "notes_on_the_results": {"notes": ["Relaxing forms new Ca–Zn bonds of 3.37 Å in place of severed ones.", "Another cut of this face gives 0.68 J/m²."]}, "run_times": {"this_property": ["The learned potential PET-OMat, first guess at the structure, which DFT may not use (6 atoms): 8 s on 4 vCPUs (Intel Xeon).", "The learned potential PET-OMat, screening and relaxations of candidate slabs, 3 runs (at most 112 atoms): from 34 s (1 face) to 2.4 min (14 faces) on 16 vCPUs (Intel Xeon), summing to 3.9 min.", "r²SCAN relaxation in a fixed cell (6 atoms, 100 k-points, cell with vacuum, 4 steps): 33 s on 4 vCPUs (Intel Xeon).", "r²SCAN relaxation in a fixed cell, 4 runs (cell with vacuum, 5 steps): from 54 s to 2.2 min (both of those: 24 atoms, 30 k-points) on 16 vCPUs, summing to 6.3 min.", "r²SCAN single point, 4 runs (6 atoms): from 38 s (225 k-points, cell with vacuum) to 2.1 min (1,080 k-points) on 4 vCPUs (Intel Xeon), summing to 5.2 min.", "r²SCAN single point, 5 runs: from 23 s (12 atoms, 540 k-points) to 2.0 min (24 atoms, 60 k-points, cell with vacuum) on 16 vCPUs, summing to 6.4 min.", "Together these used 4.8 vCPU-hours.", "These runs were for 5 cuts of its faces together."]}}